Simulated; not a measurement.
{"formula": "Ba6Te3SeS2", "space_group": "C2/m", "property": "point defect", "of": {"defect": "S vacancy"}, "method": {"name": "HSE06 supercell at one k-point, with the atoms held where r²SCAN+rVV10 left them after a search in PBEsol, and corrected for its size", "program": "VASP 6.6.1, with our DFT code for the band gap and the permittivities, and pydefect 0.10.1 for the correction", "known_error": "Seven anion vacancies' levels were 0.5 eV from measured ones on average."}, "notes": ["Charges from +2 to 0 were calculated, in a supercell of 48 atoms whose images lie 12.6 Å apart. There, at one mean-value k-point, away from Γ, VASP relaxed six defect structures with PBEsol, and then, with r²SCAN+rVV10, the best at each charge that the defect held. A relaxation stops, often at its first step in the second functional, once it is predicted to gain under 4 meV more in the first or 8 meV in the second, and that gain is counted. One that runs out of steps may have up to 50 meV left. The size correction (after Kumagai and Oba) uses a static permittivity of 12.1 to 12.3 by axis.", "The remaining notes are on the crystal's structure and ground state.", "The gap in r²SCAN+rVV10 is typically 20 to 30% too narrow, by our tests.", "With spin–orbit coupling a gap in r²SCAN+rVV10 is usually too narrow, so it needn't be nearer the real one than the gap without."], "caution": "Some of these results are doubtful; see the notes after them.", "values": {"host_band_gap_eV": 2.35, "stable_charges": [2, 1, 0], "further_charges_may_be_stable": true, "transition_levels": [{"charges": "+2/+1", "above_valence_band_eV": 1.19, "below_conduction_band_eV": 1.16}, {"charges": "+1/0", "above_valence_band_eV": 2.24, "below_conduction_band_eV": 0.11}]}, "structure": {"cell": {"a": 8.233, "b": 14.259, "c": 8.277, "beta": 109.37}, "sites": [["Ba", "4i", 0.2376, 0, 0.729], ["Ba", "8j", 0.246, 0.3306, 0.73], ["Te", "2a", 0, 0, 0], ["Te", "4g", 0, 0.3351, 0], ["Se", "2d", 0, 0.5, 0.5], ["S", "4h", 0, 0.167, 0.5]], "relaxed_in": "r²SCAN+rVV10", "starting_structure": "a calculated one from the Alexandria database"}, "ground_state": {"method": "r²SCAN+rVV10", "program": "our DFT code", "energy_above_hull_meV_per_atom": 26, "magnetic_order": "none"}, "notes_on_the_results": {"notes": ["VASP then ran HSE06 on three of the defect's structures and on the perfect cell, with the atoms held. Those are the states that were stable in r²SCAN or might become so, and the hybrid hasn't tested any other charge. The valence-band top is the perfect cell's highest level, moved by r²SCAN's step from its k-point to the true top, and the gap of 2.3 eV is HSE06's by our DFT code. These values leave out spin–orbit coupling, which narrows the ground state's gap by 0.23 eV.", "As the Fermi level rises through the gap, the defect's charge goes from +2 to +1, then 0. (+2/+1) lies 1.19 eV above the valence-band top and 1.16 eV below the conduction-band bottom. (+1/0) lies 2.24 eV above the valence-band top and 0.11 eV below the conduction-band bottom. No negative state was found to be stable in the gap.", "Counting from the valence-band top, the study from r²SCAN+rVV10's energies, in the same gap, has (+2/+1) at 1.05 eV; (+1/0) at 2.25 eV.", "At a charge of +2, its 6 nearest Ba (at first 3.26 Å away) move about 0.25 Å outwards. At a charge of +1, with one unpaired electron and 76% of the atoms' spin on six Ba, its 6 nearest Ba (at first 3.26 Å away) move about 0.15 Å outwards. At a charge of 0, its 6 nearest Ba (at first 3.26 Å away) move about 0.05 Å outwards.", "No run was made at a negative charge, since the search stops where PBEsol shows no level of the defect's own for more electrons, so such a state isn't ruled out."]}, "run_times": {"this_property": ["Our DFT code, r²SCAN single point, 2 runs (12 atoms): 15 s (3×3×3 k-mesh) and 36 s (100 k-points) on 4 vCPUs (AMD EPYC).", "Our DFT code, r²SCAN single point with band energies, 3 runs (12 atoms, 3×3×3 k-mesh): from 11 s (bands at 47 k-points) to 21 s (bands at 75 k-points) on 16 vCPUs (AMD EPYC), summing to 43 s.", "Our DFT code, HSE06 single point with band energies (12 atoms, 3×3×3 k-mesh, bands at 3 k-points): 3.8 min on 16 vCPUs (Intel Xeon).", "Our DFT code, r²SCAN single point with band energies (12 atoms, 36 k-points, bands at 4 k-points): 29 s on 4 vCPUs (Intel Xeon).", "Our DFT code, r²SCAN DFPT Γ-point phonons, permittivity and Born charges with their ground state (12 atoms, 32 k-points, further k-points of its own for the field's response): 98 s on 16 vCPUs (Intel Xeon).", "pydefect, finite-size charge corrections, 8 runs: 2 to 4 s each on 4 vCPUs (AMD EPYC), summing to 21 s.", "Its runs, timed or not, include those on the perfect crystal, and the semilocal search for the defect's structures."]}}